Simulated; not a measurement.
{"formula": "Y2Si(PO4)2(P2O7)", "space_group": "P2_12_12", "property": "relaxed structure and formation energy", "method": {"name": "r²SCAN", "program": "dft", "known_error": "On oxides and halides in our tests, it missed measured formation enthalpies by 0.07 eV per atom and volumes by 1% on average. Its competing phases and elements may have used any of our builds. Put on one zero, their energies agreed within 0.13 meV per atom in nine of ten, but about one magnetic run in fifty ended in another state."}, "notes": ["The hull is built from a list of measured and predicted phases of these elements, in the same method. Most of those were relaxed by a learned potential and then loosely by DFT, which in a few left the potential's cell as it was.", "In our tests the cohesive energies of 22 transition metals missed by 0.4 eV per atom on average, and a compound carries its elements' errors in proportion.", "A label such as P1 counts that element's sites, in the structure's order.", "A crystal with this formula and space group has been made, but this one began from another, predicted structure, and needn't have the same arrangement of atoms.", "Our list of phases has no other structure of this formula, so none was compared.", "The gap in r²SCAN is typically 20 to 30% too narrow, by our tests."], "values": {"formation_energy_eV_per_atom": -2.929, "energy_above_hull_meV_per_atom": 11, "cohesive_energy_eV_per_atom": 6.07, "band_gap_eV": 6.42, "gap_is_direct": false, "least_direct_gap_eV": 6.58, "density_g_per_cm3": 3.02, "volume_Å3_per_atom": 14.22, "magnetic_order": "none", "dimensions_of_bonding": 3, "is_polar": false, "nearest_neighbours_Å": {"P–O": 1.49, "Si–O": 1.62, "Y–O": 2.21}, "neighbours": {"Y": "7 O at 2.21 to 2.49 Å [distorted YO₇ pentagonal bipyramid]", "Si": "4 O at 1.62 Å [SiO₄ tetrahedron, angles 102 to 113°]", "P1 and P2": "4 O at 1.49 to 1.59 Å", "O1": "2 P at 1.58 Å (148° apart)", "O2 and O8": "1 P at 1.53 to 1.54 Å and 2 Y at 2.32 to 2.49 Å", "O3 and O7": "1 P at 1.57 to 1.59 Å and 1 Si at 1.62 Å (P–O–Si 133 to 141°)", "O4, O5 and O6": "1 P at 1.49 to 1.50 Å and 1 Y at 2.21 to 2.25 Å"}, "shortest_distances_of_other_pairs_Å": {"Y–Y": 3.95}, "lowest_mixture_of_other_formulas": [{"formula": "YPO4", "space_group": "I4_1/amd", "share_of_atoms": 0.545, "formation_energy_eV_per_atom": -3.301, "structure_is_from": "the Materials Project"}, {"formula": "SiP2O7", "space_group": "P2_1/c", "share_of_atoms": 0.455, "formation_energy_eV_per_atom": -2.508, "structure_is_from": "the Materials Project"}], "energy_above_that_mixture_meV_per_atom": 11}, "structure": {"cell": {"a": 7.007, "b": 16.355, "c": 5.46}, "sites": [["Y", "4c", 0.0938, 0.2837, 0.1324], ["Si", "2a", 0, 0, 0.5374], ["P", "4c", 0.088, 0.1692, 0.686], ["P", "4c", 0.1349, 0.4273, 0.6508], ["O", "2b", 0, 0.5, 0.5705], ["O", "4c", 0.0773, 0.7922, 0.8308], ["O", "4c", 0.0718, 0.0726, 0.7177], ["O", "4c", 0.0931, 0.3982, 0.9035], ["O", "4c", 0.087, 0.1856, 0.4152], ["O", "4c", 0.1225, 0.3655, 0.4514], ["O", "4c", 0.1645, 0.97, 0.3504], ["O", "4c", 0.2354, 0.6986, 0.1749]], "relaxed_in": "r²SCAN", "before_relaxation": {"source": "a calculated one from the Open Quantum Materials Database", "space_group": "P2_12_12", "cell": {"a": 6.951, "b": 16.26, "c": 5.282}, "sites": [["Y", "4c", 0.0981, 0.2851, 0.1301], ["Si", "2a", 0, 0, 0.5365], ["P", "4c", 0.0952, 0.1669, 0.6793], ["P", "4c", 0.1308, 0.428, 0.6649], ["O", "2b", 0, 0.5, 0.5527], ["O", "4c", 0.0741, 0.7927, 0.822], ["O", "4c", 0.0807, 0.0704, 0.73], ["O", "4c", 0.0824, 0.408, 0.9342], ["O", "4c", 0.0963, 0.1781, 0.3955], ["O", "4c", 0.1191, 0.3585, 0.4806], ["O", "4c", 0.1637, 0.9687, 0.3398], ["O", "4c", 0.2285, 0.7002, 0.179]]}}, "notes_on_the_results": {"notes": ["DFT reaches this structure both by itself and after a learned potential has taken the relaxation's first steps. No distortion of lower symmetry was looked for, except any that an order of spins or orbitals brings, so the crystal may be unstable against one.", "Through its 7 O, Y shares edges with 2 Y and 1 P, and corners with 5 P. Through its 4 O, Si shares corners with 4 P. Through its 4 O, P1 shares an edge with 1 Y, and corners with 3 Y and 1 Si. Through its 4 O, P2 shares corners with 2 Y, 1 Si and 1 P (P–O–P 148°).", "The formation energy is relative to hcp Y (ferromagnetic in r²SCAN, unlike the real metal; the moments lower that metal by about 40 meV per Y atom), diamond Si, black P (measured enthalpies usually start from red P or else from white P, which lies higher) and O₂ molecules.", "The relaxed crystal is itself among the listed phases, one from the Materials Project, and the Materials Project or the COD lists a sample in its space group.", "No moments survive from a start with parallel spins.", "The band gap is indirect, from the zone-boundary point k = (0, 0, 0.5) to Γ. The least direct gap lies at Γ. Here k is in the reciprocal axes of the conventional cell."]}, "run_times": {"relaxation_and_ground_state": ["The learned potential PET-MAD, first guess at the structure, which DFT may not use (44 atoms): 23 s on 4 vCPUs (AMD EPYC).", "r²SCAN single point, 3 runs (44 atoms): from 17 s (18 k-points, spin-polarised) to 29 s (72 k-points) on 16 vCPUs (AMD EPYC), summing to 69 s.", "r²SCAN relaxation, 2 runs (44 atoms): 21 s (12 k-points, 7 steps) and 25 s (18 k-points, 6 steps) on 16 vCPUs (AMD EPYC).", "r²SCAN single point with band energies, 2 runs (44 atoms, 18 k-points): 22 s (bands at 15 k-points) and 32 s (bands at 48 k-points) on 16 vCPUs (AMD EPYC).", "Together these used 47 vCPU-minutes."]}}